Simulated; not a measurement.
{"formula": "SmTl", "space_group": "P4/mmm", "property": "Bader charges", "method": {"name": "r²SCAN, with Bader's analysis of the density", "program": "our DFT code", "known_error": "In our tests on ten compounds of lanthanides with 4f in the core, our DFT code's charge on the lanthanide was 0.03 to 0.08 e higher than VASP's, and no other element's differed by more."}, "notes": ["A Bader charge is not an oxidation state: in a salt it's usually smaller, and in an alloy it also counts how the atoms share the space.", "Our own script averages the atoms' charges, and gives any maximum of the density on a bond between two like atoms of a non-metal or metalloid to those atoms.", "Electrons between the atoms, as in an electride, count as an atom's unless the density has a maximum there.", "The values leave out spin–orbit coupling.", "The remaining notes are on the crystal's structure and ground state.", "Sm is calculated as trivalent, with its 4f electrons held in the core, so their moment and levels are left out. Its PAW file is pslibrary's, regenerated with an added f projector that was set by agreement with VASP.", "The ground state's values with spin–orbit coupling are our DFT code's without it, plus the changes that VASP finds in r²SCAN, since our DFT code can't add it with our PAW files that hold 4f electrons in the core."], "caution": "The crystal's structure or ground state is in some doubt; see the notes after the results.", "structure": {"cell": {"a": 3.592, "c": 4.356}, "sites": [["Sm", "1a", 0, 0, 0], ["Tl", "1d", 0.5, 0.5, 0.5]], "relaxed_in": "r²SCAN", "starting_structure": "a measured one from the Crystallography Open Database"}, "values": {"mean_charges_e": {"Sm": 1.25, "Tl": -1.25}, "mean_basin_volumes_Å3": {"Sm": 22.1, "Tl": 34.1}}, "ground_state": {"method": "r²SCAN", "program": "our DFT code", "energy_above_hull_meV_per_atom": 0, "magnetic_order_without_4f_moments": "antiferromagnetic", "kind_of_order_is_decided_in_this_method": false}, "notes_on_the_results": {"notes": ["The remaining notes are on the crystal's structure and ground state.", "The magnetic order is undecided, since the lowest states are too close to rank with confidence. DFT often gives a metal weak moments, outside its 4f shells, that the real one lacks, so this one's may not be real."]}, "run_times": {"this_property": ["Our DFT code, r²SCAN single point with Bader charges, 2 runs (4 atoms, 1,936 k-points, spin-polarised): 42 to 45 s each on 4 vCPUs (AMD EPYC)."]}}